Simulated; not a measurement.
{"compound": "Y(C12H19N2)(C5H5)2", "formula": "C22H29N2Y", "g_per_mol": 410.4, "ligands_with_charges_guessed_from_their_bond_lengths": {"C12H19N2": "CC(C)[N-]C(NC(C)C)=C1C=CC=C1, bound by 6 C and 1 N", "C5H5": "c1cc[cH-]c1, bound by 5 C"}, "crystal": "The start is a measured structure (at 293 K, Chengfu Pi et al., 2010, doi:10.1021/ic101346b; COD 4316473). As it's used here, it's in P2_1/c and is made of molecules, with 4 C22H29N2Y in a primitive cell.", "method": "Plane-wave PAW DFT in VASP 6.6.1, at 520 eV, without spin–orbit coupling. rev-vdW-DF2 relaxed the crystal, with its cell and in its starting symmetry unless a mode at Γ proved clearly unstable, and the free molecule. r²SCAN-D4, r²SCAN+rVV10 and, in all but the dearest crystals, PBE0-D4 are single points on those structures. The compound is taken to stay this crystal and to evaporate whole: melting, other crystal forms, the loss of a ligand and decomposition weren't calculated, so a value doesn't show that it can be sublimed. Each molecule is in a cube that keeps it over 9 Å from its images, with a dipole correction. The crystal's k-mesh is 2×1×1 for its energies, in a primitive cell of 7.8×14.9×16.9 Å, and repeats over at least 10.5 Å for its relaxation. PBE0's exact exchange is cut off at 7 Å in both phases. No larger or smaller molecule was tried in the vapour. Its vibrations weren't calculated, so it has no vapour pressure, and the crystal's stability is untested.", "known_errors": ["In a check against measurements, rev-vdW-DF2 met our marks for enthalpies and temperatures, but missed our mark for changes between like compounds. They're mostly halides, carbonyls, cyclopentadienyls and β-diketonates, with no amide or alkoxide. Some vibrations, single points and gases' shapes were redone after its first scores.", "On 69 measured crystals the enthalpy's mean error was 13% in rev-vdW-DF2, 13% in r²SCAN-D4, 19% in r²SCAN+rVV10 and 11% in PBE0-D4, with biases of +8%, +3%, +17% and +3%. Part of that is the measurements', as two of one compound differ by 13% on average, in the 39 that have several. In rev-vdW-DF2 the change between 92 like pairs was off by 14 kJ/mol (81% of its mean size), with the right sign in 40 of the 53 changes of 10 kJ/mol or more.", "On 29, the kelvins at which a measured pressure is reached were off by 8%, 12%, 8% and 12%, in that order of methods, and the pressures by a mean 1.0, 1.6, 1.0 and 1.7 powers of ten. For the 16 metal-organics, hypothetical packings included, log10 of the calculated pressure over the measured one averaged +1.2, +1.9, +0.1 and +2.4, and 9 M(acac)3's entropies of sublimation were 12 to 20% too high, which r²SCAN+rVV10's high enthalpies offset.", "Hypothetical packings were off by 24% in 25 enthalpies and 15% in 6 temperatures, in rev-vdW-DF2. The worst temperature, ZrBr4's, was off by -44%.", "A second DFT program, our DFT code, repeated 44 early crystals' static energies on the same structures. It differed by a mean 1.5% in r²SCAN+rVV10, but was always lower in rev-vdW-DF2: by 4 to 7% for compounds with carbon, and by up to 18% for halides.", "In small crystals, 680 eV (six tested) or finer grids (five) moved the static energies by 0.6% at most. Another 3 Å on the least vacuum and the mesh's least repeat (eleven) moved them by up to 0.3%, or 2% in SbI3. A larger cell for the vibrations moved six crystals' entropies by up to 1.6%, and their lowest optical modes by up to 7%, but in 39 whose first cell had forces of over 0.04 eV/Å it moved the entropy by up to 6%, and in 17 of those a low mode by 10 to 58%. ", "For a random 30 early molecules of over 35 atoms, a longer search of the gas's shapes, from another seed, gained at most 0.6 kJ/mol (0.3% of the static energy). "], "spin": {"net_unpaired_electrons": "0", "about": "No other spin of the crystal's own molecule was calculated."}, "sublimation": [{"change": "Y(C12H19N2)(C5H5)2, crystal → Y(C12H19N2)(C5H5)2, gas", "static_energy_kJ_per_mol": {"rev-vdW-DF2": 149.8, "r²SCAN-D4": 131.5, "r²SCAN+rVV10": 153.5, "PBE0-D4": 127.7, "range": "25.8 kJ/mol, 18% of their mean size"}, "enthalpy_at_298_K_kJ_per_mol_guessed_as_2RT_less": {"rev-vdW-DF2": 144.8, "r²SCAN-D4": 126.5, "r²SCAN+rVV10": 148.6, "PBE0-D4": 122.8, "range": "25.8 kJ/mol, 19% of their mean size"}}], "parts_of_the_first_static_energy_kJ_per_mol": {"parting_the_rigid_molecules_in_rev-vdW-DF2": 159.0, "their_relaxing_in_the_gas_in_rev-vdW-DF2": -9.3, "the_D4_term_of_r²SCAN-D4": 81.1, "the_D4_term_of_PBE0-D4": 129.4}, "in_rev-vdW-DF2": {"mean_bonds_Å": {"measured": {"Y–N": 2.502, "Y–C": 2.731}, "relaxed_crystal": {"Y–N": 2.51, "Y–C": 2.744}, "gas": {"Y–N": 2.514, "Y–C": 2.74}}, "crystal": {"density_g_per_cm3": 1.383, "short_contacts_between_molecules_Å": {"C···H": 2.58, "H···H": 2.23, "C···C": 3.58}, "space_group": "P2_1/c", "hall_symbol": "-P 2ybc", "cell_Å_and_degrees": [7.848, 14.894, 16.881, 90.0, 92.67, 90.0], "fractional_sites": "Y 0.9215 0.4271 0.7797; N 0.5677 0.6122 0.6546; N 0.7051 0.5512 0.7719; C 0.5747 0.6866 0.5245; C 0.3275 0.5861 0.5595; C 0.6221 0.5847 0.9076; C 0.7019 0.7105 0.8161; C 0.5189 0.6037 0.5698; C 0.6202 0.6171 0.8219; C 0.6706 0.5537 0.6949; C 0.1106 0.5632 0.8468; C 0.1437 0.4877 0.8962; C 0.1814 0.5465 0.7724; C 0.2341 0.4237 0.8523; C 0.2573 0.4600 0.7757; C 0.9218 0.2568 0.8385; C 0.9276 0.3096 0.9086; C 0.7586 0.2695 0.7998; C 0.7735 0.3580 0.9112; C 0.6682 0.3333 0.8435; C 0.9942 0.4027 0.6165; C 0.8626 0.3411 0.6329; C 0.9312 0.4907 0.6270; C 0.7177 0.3907 0.6540; C 0.7610 0.4833 0.6513; H 0.5012 0.6590 0.6848; H 0.7141 0.6958 0.5310; H 0.5109 0.7473 0.5460; H 0.5381 0.6788 0.4611; H 0.2938 0.5243 0.5912; H 0.2880 0.5787 0.4966; H 0.2548 0.6427 0.5832; H 0.5539 0.5205 0.9119; H 0.5593 0.6341 0.9451; H 0.7546 0.5756 0.9311; H 0.7090 0.7336 0.7543; H 0.8326 0.7101 0.8428; H 0.6278 0.7602 0.8485; H 0.5896 0.5450 0.5489; H 0.4842 0.6216 0.8010; H 0.0431 0.6237 0.8634; H 0.1048 0.4799 0.9569; H 0.1777 0.5916 0.7219; H 0.2780 0.3584 0.8738; H 0.3237 0.4278 0.7280; H 0.0219 0.2118 0.8195; H 0.0344 0.3135 0.9521; H 0.7148 0.2379 0.7444; H 0.7391 0.4042 0.9579; H 0.5421 0.3602 0.8281; H 0.1201 0.3852 0.5967; H 0.8695 0.2683 0.6273; H 0.0000 0.5533 0.6195; H 0.5966 0.3641 0.6724"}, "gas": {"Y(C12H19N2)(C5H5)2": {"search": "The learned potential OrbMol-v2 relaxed 40 shaken starts, with any groups turned, and no other isomer tried. DFT relaxed the shape that it has in the crystal's start, and the potential's lowest. The first ended lower, by 0.3 kJ/mol. One ring was then turned halfway to its next atom and it was relaxed again, which gained under 0.3 kJ/mol, if anything.", "ligand_atoms_at_bonding_distance": "Y has 16 C and 1 N", "dipole_D": 6.1, "structure_Å": "Y 0.767 0.311 0.742; N -2.157 -1.333 -2.085; N -1.351 0.357 -0.612; C -1.642 -2.716 -4.054; C -3.518 -3.336 -2.460; C -2.568 2.416 -0.046; C -2.004 1.896 -2.449; C -2.135 -2.703 -2.606; C -2.370 1.308 -1.076; C -1.324 -0.849 -1.131; C 1.265 2.557 -0.737; C 2.107 2.681 0.388; C 1.725 1.457 -1.517; C 3.072 1.641 0.333; C 2.850 0.906 -0.863; C 1.164 0.163 3.425; C 1.167 1.546 3.107; C -0.159 -0.320 3.258; C -0.139 1.907 2.697; C -0.960 0.745 2.791; C 1.916 -2.167 -0.002; C 1.091 -2.451 1.118; C 1.090 -1.725 -1.062; C -0.245 -2.166 0.764; C -0.246 -1.701 -0.582; H -2.858 -0.709 -2.478; H -0.634 -2.281 -4.125; H -2.317 -2.134 -4.703; H -1.605 -3.745 -4.442; H -3.837 -3.344 -1.407; H -3.509 -4.372 -2.829; H -4.269 -2.780 -3.045; H -2.908 2.008 0.916; H -3.318 3.140 -0.401; H -1.623 2.953 0.126; H -1.807 1.115 -3.199; H -1.096 2.511 -2.368; H -2.819 2.535 -2.824; H -1.415 -3.247 -1.975; H -3.341 0.772 -1.170; H 0.438 3.219 -0.982; H 2.016 3.433 1.167; H 1.291 1.115 -2.455; H 3.874 1.470 1.050; H 3.441 0.060 -1.206; H 2.018 -0.412 3.783; H 2.028 2.205 3.168; H -0.492 -1.337 3.444; H -0.464 2.900 2.392; H -2.023 0.690 2.567; H 2.995 -2.301 -0.047; H 1.432 -2.837 2.077; H 1.419 -1.382 -2.040; H -1.125 -2.241 1.398"}}}, "run_times": ["r²SCAN single point on a molecule, to choose its spin, in VASP (54 atoms): 77 s on 16 vCPUs (Intel Xeon).", "rev-vdW-DF2 relaxation of a crystal and its cell in VASP (216 atoms): 3,488 s on 32 vCPUs (AMD EPYC).", "single points on a crystal, up to r²SCAN+rVV10, in VASP (216 atoms): 368 s on 32 vCPUs (Intel Xeon).", "single points on a crystal, up to PBE0, in VASP (216 atoms): 1,071 s on 32 vCPUs (AMD EPYC).", "rev-vdW-DF2 single point on a molecule in its crystal's shape, in VASP (54 atoms): 180 s on 16 vCPUs (AMD EPYC).", "a search of a molecule's shapes, with the learned potential OrbMol-v2 (54 atoms): 658 s on 8 vCPUs (AMD EPYC).", "rev-vdW-DF2 relaxation of a molecule in VASP, 3 runs (54 atoms): 2,550 to 3,218 s each on 16 vCPUs (AMD EPYC).", "single points on a molecule, up to r²SCAN+rVV10, in VASP (54 atoms): 464 s on 16 vCPUs (Intel Xeon).", "single points on a molecule, up to PBE0, in VASP (54 atoms): 581 s on 16 vCPUs (AMD EPYC)."]}